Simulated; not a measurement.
{"formula": "Ba8HfTi7O24", "space_group": "I4mm", "property": "vacancy", "of": {"defect": "Ba vacancy", "site": ["Ba", "8c", 0.2483, 0.2483, 0.2525], "charge": 0}, "method": {"name": "r²SCAN supercell, relaxed in a fixed cell", "program": "dft", "known_error": "In 25 pure metals the vacancy's energy was 0.3 eV from the measured one on average and up to 1.1 eV off, and five vacancies other than O's in compounds with a gap were 0.2 to 1.1 eV too low; no alloy or metallic compound was checked, and of magnetic compounds only two oxides, whose O vacancies were 0.3 and 0.9 eV too high."}, "notes": ["It is in a supercell of 80 atoms that repeats every 10.0 Å.", "In the compound the chemical potential of Ba is at most its element's, and wherever it is lower, the vacancy costs less by as much.", "Only the neutral defect was calculated, though in a crystal with a gap a charged one may cost less.", "An element's sites are numbered in the order in which the structure lists them.", "The values leave out spin–orbit coupling.", "The remaining notes are on the crystal's structure and ground state.", "The gap in r²SCAN is typically 20 to 30% too narrow, by our tests."], "caution": "Some of these results are doubtful; see the notes after them.", "structure": {"cell": {"a": 8.004, "c": 16.408}, "sites": [["Ba", "8c", 0.2456, 0.2456, 0], ["Ba", "8c", 0.2483, 0.2483, 0.2525], ["Hf", "2a", 0, 0, 0.6262], ["Ti", "2a", 0, 0, 0.1311], ["Ti", "2a", 0, 0, 0.3797], ["Ti", "2a", 0, 0, 0.877], ["Ti", "4b", 0, 0.5, 0.1319], ["Ti", "4b", 0, 0.5, 0.3809], ["O", "2a", 0, 0, 0.2435], ["O", "2a", 0, 0, 0.4927], ["O", "2a", 0, 0, 0.7496], ["O", "2a", 0, 0, 0.9913], ["O", "4b", 0, 0.5, 0.2432], ["O", "4b", 0, 0.5, 0.4914], ["O", "8d", 0.2488, 0, 0.3715], ["O", "8d", 0.2488, 0, 0.1221], ["O", "8d", 0.2513, 0, 0.8718], ["O", "8d", 0.2582, 0, 0.6202]], "relaxed_in": "r²SCAN", "starting_structure": "an ordered model of a disordered alloy, made by putting other elements into a structure from the Materials Project or the Crystallography Open Database and relaxing it with the learned potential PET-OMat"}, "values": {"formation_energy_with_its_atom_put_in_its_element_eV": 9.22, "the_same_with_no_atom_moved_eV": 10.32, "element_as": "bcc Ba (space group Im-3m)", "change_of_net_moment_muB": 0.0}, "ground_state": {"method": "r²SCAN", "program": "dft", "energy_above_hull_meV_per_atom": 6, "magnetic_order": "none"}, "notes_on_the_results": {"notes": ["Of the sites that DFT relaxed, the cheapest is Ba2.", "Relaxing moves the nearest atoms: 12 O by 0.05 Å outwards on average.", "The crystal's gap in r²SCAN is 2.25 eV, and the vacancy leaves 2.0 holes in the valence band or near it. Electrons or holes crowd the band of so small a cell, and an estimate of that, 0.52 eV, has been taken off the energy. Even so, the vacancy's energy can lie 0.5 eV from a lone one's.", "Many real oxides, nitrides and halides trap a hole on one or two anions beside a cation's vacancy, and a functional without exact exchange tends to spread it. So such a vacancy's empty levels may lie much deeper in the gap, and nothing here shows that it is a shallow acceptor.", "The vacancy is set against the supercell relaxed without it, which lies 0.18 eV under the undistorted crystal. A learned potential (PET-OMat) gave DFT its first guesses. It finds the crystal itself ready to distort, as DFT does, so it didn't look for other minima, and one may be lower. Eight further starting structures for DFT had a new bond between two of the vacancy's anions. Those gave no clearly lower form. Also relaxed: Ba1 from its first guess, 0.09 eV higher (its largest move is Ti's 0.18 Å); Ba1 from a starting structure with bonded anions, 0.44 eV higher, but 0.08 eV lower without our estimates for crowded bands (its largest move is O's 1.31 Å and its shortest new contact is O–O at 1.47 Å); Ba1 from a starting structure with bonded anions, 0.51 eV higher (its largest move is O's 1.34 Å and its shortest new contact is O–O at 1.47 Å); Ba2 from a starting structure with bonded anions, 0.58 eV higher; Ba2 from a starting structure with bonded anions, 0.61 eV higher; Ba1 from a starting structure with bonded anions, 0.62 eV higher; Ba1 from a starting structure with bonded anions, 0.71 eV higher; Ba2 from a starting structure with bonded anions, 0.72 eV higher; Ba2 from a starting structure with bonded anions, 0.90 eV higher."]}, "run_times": {"this_property": ["The learned potential PET-OMat, relaxations of a supercell with a vacancy (79 atoms, 2 defect positions): 78 s on 16 vCPUs (AMD EPYC).", "r²SCAN relaxation in a fixed cell, 11 runs (8 k-points): from 33 s (80 atoms, 6 steps) to 2.0 min (79 atoms, 10 steps) on 16 vCPUs (AMD EPYC), summing to 14 min.", "r²SCAN single point, 27 runs: from 26 s (79 atoms, 8 k-points) to 67 s (79 atoms, 16 k-points) on 16 vCPUs (AMD EPYC), summing to 24 min.", "r²SCAN single point, 2 runs (40 atoms): 27 s (16 k-points) and 32 s (32 k-points) on 4 vCPUs (AMD EPYC).", "Together these used 11 vCPU-hours.", "Its runs, timed or not, include those on the perfect crystal, but not any shared ones behind its element's energy."]}}